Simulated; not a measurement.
{"formula": "Ac2FeSnO6", "space_group": "P2_1/c", "property": "electric field gradients and quadrupole couplings", "method": {"name": "r²SCAN+U (U = 2.5 eV on Fe)", "program": "dft", "known_error": "In our tests on 74 crystals, none a known magnet or with a U, 83 quadrupole couplings lay typically 10% from the measured ones, but small ones can be far off, and in four salts with nearly degenerate d orbitals Fe's Mössbauer splittings were mostly 1.6 to 3 times too large."}, "notes": ["The gradients are for atoms at rest. Vzz is the tensor's principal value of largest size. A coupling is the size of eQVzz/h, for the isotope's tabulated quadrupole moment Q (Stone, IAEA, INDC(NDS)-0833, 2021). A site's number counts its element's sites in the structure's order.", "Spin–orbit coupling is left out, which can move the gradients at and beside Sn. In our tests it moved some heavy elements' by next to nothing, and Bi's in Bi₂Se₃ by over half.", "We haven't compared a gradient at Ac with measurement, so the known error doesn't cover it.", "The gradients are those of the magnetic state, whose order, uneven filling of the orbitals or slight distortion can give a site a gradient or an asymmetry that the structure's symmetry forbids. Where it makes a site's atoms differ, the largest is given. An NQR line leaves out the hyperfine field of that order, which would split it.", "The remaining notes are on the crystal's structure and ground state.", "In our tests on oxides, the gap in r²SCAN with a U missed measured ones by 0.5 eV on average, and was about as often too wide as too narrow.", "r²SCAN+U can choose the wrong magnetic order, or give one to a crystal that really has none."], "caution": "The crystal's structure or ground state is in some doubt; see the notes after the results.", "structure": {"cell": {"a": 5.836, "b": 5.902, "c": 9.951, "beta": 125.71}, "sites": [["Fe", "2a", 0, 0, 0], ["Ac", "4e", 0.2413, 0.04, 0.7497], ["Sn", "2d", 0.5, 0, 0.5], ["O", "4e", 0.1774, 0.2035, 0.4578], ["O", "4e", 0.2574, 0.7177, 0.4593], ["O", "4e", 0.3277, 0.0177, 0.2494]], "relaxed_in": "r²SCAN+U (U = 2.5 eV on Fe)", "starting_structure": "a calculated one from the Alexandria database"}, "values": {"sites": {"Fe": {"Vzz_1e21_V_per_m2": 16.8, "asymmetry": 0.18}, "Ac": {"Vzz_1e21_V_per_m2": -24.4, "asymmetry": 0.64}, "Sn": {"Vzz_1e21_V_per_m2": 2.67, "asymmetry": 0.53}, "O1": {"Vzz_1e21_V_per_m2": 5.69, "asymmetry": 0.26, "Vzz_axis": "towards a neighbouring Sn", "isotope": "17O", "quadrupole_coupling_size_MHz": 3.53, "highest_NQR_line_MHz": 1.04}, "O2": {"Vzz_1e21_V_per_m2": 5.68, "asymmetry": 0.31, "Vzz_axis": "towards a neighbouring Sn", "isotope": "17O", "quadrupole_coupling_size_MHz": 3.52, "highest_NQR_line_MHz": 1.04}, "O3": {"Vzz_1e21_V_per_m2": 5.57, "asymmetry": 0.07, "Vzz_axis": "towards a neighbouring Sn", "isotope": "17O", "quadrupole_coupling_size_MHz": 3.45, "highest_NQR_line_MHz": 1.03}}}, "ground_state": {"method": "r²SCAN+U", "program": "dft", "energy_above_hull_meV_per_atom": 3, "magnetic_order": "antiferromagnetic"}, "notes_on_the_results": {"notes": ["By Löwdin's projections, O1's p orbital along the axis of Vzz holds 1.60 electrons, and the two across it 1.71 each on average; O2's p orbital along the axis of Vzz holds 1.60 electrons, and the two across it 1.71 each on average; O3's p orbital along the axis of Vzz holds 1.61 electrons, and the two across it 1.71 each on average. These counts move charge from anions to cations, so they compare only between sites with like neighbours, and to about 0.03 electron. In our tests an imbalance of under 0.2 electron followed the gradient poorly.", "The remaining notes are on the crystal's structure and ground state.", "The electrons with a U may settle in several states, and this is the lowest that a search found in this cell."]}, "run_times": {"this_property": ["r²SCAN+U single point with electric field gradients (20 atoms, 150 k-points, spin-polarised): 33 s on 16 vCPUs (AMD EPYC).", "r²SCAN+U single point (20 atoms, 150 k-points, spin-polarised): 89 s on 16 vCPUs (Intel Xeon).", "Together these used 33 vCPU-minutes."]}}